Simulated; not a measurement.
{"formula": "Ca2HfZrO6", "space_group": "P2_1/c", "property": "point defect", "of": {"defect": "Al on Hf's site"}, "method": {"name": "HSE06 supercell at one k-point, with the atoms held where r²SCAN left them after a search in PBEsol, and corrected for its size", "program": "VASP 6.6.1, with our DFT code for the band gap and the permittivities, and pydefect 0.10.1 for the correction", "known_error": "Only two deep acceptors' levels were checked, which were 0.06 and 0.13 eV deeper than measured; it binds localised holes less deeply than our study in r²SCAN, by up to 2 eV in the widest gaps."}, "notes": ["Charges from +3 to −1 were calculated, in a supercell of 80 atoms whose images lie 11.1 Å apart. There, at one mean-value k-point, away from Γ, VASP relaxed 18 defect structures with PBEsol, and then, with r²SCAN, the best at each charge that the defect held. A relaxation stops, often at its first step in the second functional, once it is predicted to gain under 4 meV more in the first or 8 meV in the second, and that gain is counted. One that runs out of steps may have up to 50 meV left. The size correction (after Kumagai and Oba) uses a static permittivity of 27 to 45 by axis.", "This Al has no valence electron left to give once the defect's charge is −1, so at +1 the further holes are on the host's atoms. Only the nearest neighbours are listed, so longer bonds may be left out.", "The remaining notes are on the crystal's structure and ground state.", "The gap in r²SCAN is typically 20 to 30% too narrow, by our tests."], "caution": "Some of these results are doubtful; see the notes after them.", "structure": {"cell": {"a": 5.567, "b": 5.753, "c": 9.737, "beta": 124.85}, "sites": [["Ca", "4e", 0.2367, 0.051, 0.7501], ["Hf", "2a", 0, 0, 0], ["Zr", "2d", 0.5, 0, 0.5], ["O", "4e", 0.1407, 0.2016, 0.4436], ["O", "4e", 0.2449, 0.6998, 0.444], ["O", "4e", 0.3549, 0.0401, 0.2489]], "relaxed_in": "r²SCAN", "starting_structure": "a calculated one from the Alexandria database"}, "values": {"host_band_gap_eV": 5.86, "stable_charges": [2, 1, -1], "transition_levels": [{"charges": "+2/+1", "above_valence_band_eV": 0.52, "below_conduction_band_eV": 5.34}, {"charges": "+1/-1", "above_valence_band_eV": 1.12, "below_conduction_band_eV": 4.74}]}, "ground_state": {"method": "r²SCAN", "program": "our DFT code", "energy_above_hull_meV_per_atom": 0, "magnetic_order": "none"}, "notes_on_the_results": {"notes": ["VASP then ran HSE06 on five of the defect's structures and on the perfect cell, with the atoms held. Those are the states that were stable in r²SCAN or might become so, and the hybrid hasn't tested any other charge. The valence-band top is the perfect cell's highest level, moved by r²SCAN's step from its k-point to the true top, and the gap of 5.9 eV is HSE06's by our DFT code. These values leave out spin–orbit coupling, which narrows the ground state's gap by 0.03 eV.", "As the Fermi level rises through the gap, the defect's charge goes from +2 to +1, then −1. (+2/+1) lies 0.52 eV above the valence-band top and 5.34 eV below the conduction-band bottom. (+1/−1) lies 1.12 eV above the valence-band top and 4.74 eV below the conduction-band bottom. It takes more than one electron at once (negative U), and there the charge 0 lies 0.25 eV higher.", "Counting from the valence-band top, the study from r²SCAN's energies, in the same gap, has (+2/0) unsettled at 0.84 eV; (0/−1) at 1.19 eV. That study's energy at a charge of 0 isn't plain r²SCAN's, whose self-interaction tends to spread a carrier. The trapped hole's energy is taken from its orbital, as calculated in the same structure without that carrier.", "At a charge of −1, it has 6 O at 1.98 Å, where Hf had 6 O at 2.08 Å. At a charge of +1, it has 6 O at 1.83 to 2.02 Å, where Hf had 6 O at 2.08 Å, and lies 0.3 Å off the site, and one O atom has moved 0.8 Å off its site, and two O have formed a bond of 1.54 Å. At a charge of +2, with one unpaired electron and 44% of the atoms' spin on one O, it has 6 O at 1.81 to 2.01 Å, where Hf had 6 O at 2.08 Å, and lies 0.3 Å off the site, and one O atom has moved 0.8 Å off its site, and two O have formed a bond of 1.50 Å.", "At a charge of +2, HSE06 leaves a force of 1.1 eV/Å, net of any in the perfect cell, on an atom, so that state might gain up to some tenths of an eV by relaxing. With self-interaction taken out, the study in r²SCAN traps a hole 1.19 eV from the valence-band top, at a charge of 0. Methods can differ by half an eV or more on such a carrier, even on one structure.", "HSE06 often makes so wide a gap too narrow, by a few tenths of an eV or, in the widest, by over 2 eV, so levels may lie further from one edge or both than is given, and one just inside the true gap may be missed."]}, "run_times": {"this_property": ["Our DFT code, r²SCAN single point (20 atoms, 36 k-points): 16 s on 4 vCPUs (Intel Xeon).", "Our DFT code, HSE06 single point with band energies (20 atoms, 24 k-points, bands at 3 k-points): 71 s on 16 vCPUs (AMD EPYC).", "Our DFT code, r²SCAN single point with band energies (20 atoms, 72 k-points, bands at 4 k-points): 28 s on 4 vCPUs (Intel Xeon).", "Our DFT code, r²SCAN DFPT Γ-point phonons, permittivity and Born charges with their ground state (20 atoms, 36 k-points, further k-points of its own for the field's response): 61 s on 16 vCPUs (AMD EPYC).", "pydefect, finite-size charge corrections, 29 runs: 2 to 3 s each on 4 vCPUs, summing to 64 s.", "Its runs, timed or not, include those on the perfect crystal, and the semilocal search for the defect's structures."]}}